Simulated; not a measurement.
{"formula": "ScCu4In", "space_group": "F-43m", "property": "surface energy and work function", "of": {"face": "(1 1 1)", "terminations": ["3 Cu, with In at 1.52 Å beneath it as cut", "Sc, with Cu at 0.50 Å beneath it as cut"]}, "method": {"name": "r²SCAN on a slab", "program": "dft", "known_error": "In our r²SCAN tests, work functions were 0.2 eV too low on average and up to 0.7 (37 faces of 16 crystals), and five elements' mean surface energies within 21% of measurement; compounds' are untested."}, "notes": ["The surface stress is rough: in our test on one face of a metal, it went from 0.8 to 1.9 N/m with the mesh and the thickness.", "The cut breaks 28.2 Sc–Cu (2.91 Å), 14.1 Cu–Cu (2.48 Å), 14.1 Cu–In (2.91 Å) and 4.7 Sc–In (3.04 Å) bonds per nm², for the two new faces together.", "The slab's two sides differ, so its energy and stress are their means, and any pair of numbers is in the order of the terminations.", "The slab is bare and stoichiometric. A learned potential (PET-OMat) chose its cut and starting positions, from which r²SCAN relaxed it, with its middle held. A reconstruction may have been missed, and no other thickness was tried."], "structure": {"cell": {"a": 7.014}, "sites": [["Sc", "4a", 0, 0, 0], ["Cu", "16e", 0.6252, 0.6252, 0.6252], ["In", "4c", 0.25, 0.25, 0.25]], "relaxed_in": "r²SCAN", "starting_structure": "a calculated one from the Materials Project", "slab": {"atoms": 24, "thickness_A": 16.2, "surface_cell": {"a": 4.96, "b": 4.96, "gamma": 120.0}}}, "values": {"mean_surface_energy_J_per_m2": 1.76, "work_function_eV": [4.33, 3.46], "mean_tensile_surface_stress_averaged_over_directions_N_per_m": 0.5, "outer_atoms_move_out_from_slab_middle_A": [{"Cu": -0.14}, {"Sc": -0.17}]}, "ground_state": {"method": "r²SCAN", "program": "dft", "energy_above_hull_meV_per_atom": 0, "magnetic_order": "none"}, "notes_on_the_results": {"notes": ["Another cut of this face gives 1.7 J/m², as the mean of its two sides."]}, "run_times": {"this_property": ["The learned potential PET-OMat, first guess at the structure, which DFT may not use (6 atoms): 12 s on 4 vCPUs (AMD EPYC).", "The learned potential PET-OMat, screening and relaxations of candidate slabs, 3 runs (at most 112 atoms): from 34 s (1 face) to 1.7 min (7 faces) on 16 vCPUs, summing to 2.8 min.", "r²SCAN relaxation in a fixed cell, 6 runs (cell with vacuum, 4 steps): from 23 s (24 atoms, 64 k-points) to 63 s (30 atoms, 48 k-points) on 16 vCPUs, summing to 4.6 min.", "r²SCAN single point, 7 runs: from 29 s (24 atoms, 121 k-points, cell with vacuum) to 70 s (30 atoms, 88 k-points, cell with vacuum) on 16 vCPUs (AMD EPYC), summing to 5.5 min.", "r²SCAN single point, 3 runs (6 atoms): from 72 s (2,057 k-points) to 2.6 min (2,376 k-points) on 4 vCPUs (AMD EPYC), summing to 5.2 min.", "Together these used 3.8 vCPU-hours.", "These runs were for 6 cuts of its faces together."]}}